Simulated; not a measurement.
{"formula": "Ca2Ni3Si2", "space_group": "Pmma", "property": "relaxed structure and formation energy", "method": {"name": "r²SCAN", "program": "dft", "known_error": "On alloys and other crystals with few anions or none in our tests, it missed measured formation enthalpies by 0.05 eV per atom and volumes by 1.5% on average. Its competing phases and elements may have used any of our builds. Put on one zero, their energies agreed within 0.13 meV per atom in nine of ten, but about one magnetic run in fifty ended in another state."}, "notes": ["A learned potential took the relaxation's first steps, and DFT finished it. No distortion of lower symmetry was looked for, except any that an order of spins or orbitals brings, so the crystal may be unstable against one.", "The hull is built from a list of measured and predicted phases of these elements, in the same method. Most of those were relaxed by a learned potential and then loosely by DFT, which in a few left the potential's cell as it was.", "In our tests the cohesive energies of 22 transition metals missed by 0.4 eV per atom on average, and a compound carries its elements' errors in proportion.", "The states at the Fermi level are averaged over about 0.1 eV.", "A label such as Ca1 counts that element's sites, in the structure's order.", "The formation energy is relative to fcc Ca, ferromagnetic fcc Ni and diamond Si.", "Our list of phases has no other structure of this formula, so none was compared."], "structure": {"cell": {"a": 8.977, "b": 3.88, "c": 6.913}, "sites": [["Ca", "2a", 0, 0, 0], ["Ca", "2f", 0.25, 0.5, 0.3249], ["Ni", "2e", 0.25, 0, 0.6784], ["Ni", "4j", 0.0715, 0.5, 0.6508], ["Si", "2c", 0, 0, 0.5], ["Si", "2f", 0.25, 0.5, 0.8788]], "relaxed_in": "r²SCAN", "before_relaxation": {"source": "a calculated one, made by putting other elements into a structure from the Materials Project or the Crystallography Open Database and relaxing it with the learned potential PET-OMat", "space_group": "Pmma", "cell": {"a": 9.097, "b": 3.877, "c": 6.939}, "sites": [["Ca", "2a", 0, 0, 0], ["Ca", "2f", 0.25, 0.5, 0.3262], ["Ni", "2e", 0.25, 0, 0.6823], ["Ni", "4j", 0.0696, 0.5, 0.6549], ["Si", "2c", 0, 0, 0.5], ["Si", "2f", 0.25, 0.5, 0.8806]]}}, "values": {"formation_energy_eV_per_atom": -0.559, "energy_above_hull_meV_per_atom": 8, "cohesive_energy_eV_per_atom": 4.48, "band_gap_eV": 0.0, "states_at_fermi_level_per_eV_per_atom": 0.58, "unenhanced_sommerfeld_coefficient_mJ_per_K2_per_mol_of_atoms": 1.36, "density_g_per_cm3": 4.31, "volume_Å3_per_atom": 17.2, "magnetic_order": "none", "dimensions_of_bonding": 3, "is_polar": false, "nearest_neighbours_Å": {"Ni–Si": 2.25, "Ca–Ni": 2.76, "Ca–Si": 3.08}, "neighbours": {"Ca1": "6 Si (4 at 3.08 and 2 at 3.46 Å), 6 Ni at 3.16 Å and 4 Ca at 3.72 Å", "Ca2": "6 Ni (2 at 2.76, 2 at 2.89 and 2 at 3.12 Å), 5 Si (1 at 3.08 and 4 at 3.20 Å) and 4 Ca at 3.72 Å [1 more Si at 3.83 Å]", "Ni1": "4 Si (2 at 2.38 and 2 at 2.56 Å), 4 Ni at 2.52 Å and 4 Ca (2 at 3.12 and 2 at 3.16 Å)", "Ni2": "3 Si (1 at 2.25 and 2 at 2.29 Å), 3 Ni (1 at 2.45 and 2 at 2.52 Å) and 4 Ca (1 at 2.76, 1 at 2.89 and 2 at 3.16 Å)", "Si1": "6 Ni (4 at 2.29 and 2 at 2.56 Å) and 6 Ca (4 at 3.20 and 2 at 3.46 Å)", "Si2": "4 Ni (2 at 2.25 and 2 at 2.38 Å) and 5 Ca at 3.08 Å"}, "shortest_distances_of_other_pairs_Å": {"Si–Si": 3.88}, "lowest_mixture_of_other_formulas": [{"formula": "CaNi2Si", "space_group": "P6_3/mmc", "share_of_atoms": 0.571, "formation_energy_eV_per_atom": -0.546, "structure_is_from": "the Materials Project"}, {"formula": "CaNiSi", "space_group": "P2_1/c", "share_of_atoms": 0.429, "formation_energy_eV_per_atom": -0.596, "structure_is_by_analogy": true}], "energy_above_that_mixture_meV_per_atom": 8}, "notes_on_the_results": {"notes": ["The relaxed crystal is itself among the listed phases, one built by analogy with a form of Ca₂Ni₃Ge₂.", "No lower state came from starting with parallel or opposed spins."]}, "run_times": {"relaxation_and_ground_state": ["The learned potential PET-OMat, first guess at the structure, which DFT may not use (14 atoms): 8 s on 4 vCPUs (AMD EPYC).", "r²SCAN single point, 13 runs: from 6 s (14 atoms, 126 k-points, light settings) to 2.3 min (28 atoms, 72 k-points, spin-polarised, light settings) on 4 vCPUs, summing to 9.9 min.", "r²SCAN relaxation, 2 runs (14 atoms): 34 s (360 k-points, 4 steps) and 47 s (168 k-points, 5 steps) on 4 vCPUs (Intel Xeon).", "r²SCAN single point with band energies (14 atoms, 168 k-points, bands at 186 k-points): 48 s on 4 vCPUs (Intel Xeon Platinum 8375C).", "Together these used 49 vCPU-minutes."]}}